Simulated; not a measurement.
{"formula": "Pt2SeS3", "space_group": "C2/m", "property": "phonon spectrum", "method": {"name": "harmonic phonons by finite displacements in r²SCAN+rVV10", "program": "The DFT code for the forces and phonopy 4.13 for the interpolation, with our own scripts for the force constants and sums", "known_error": "In our tests of r²SCAN on insulators without moments, the highest optical frequency at Γ, without any longitudinal shift, was typically 1.3% from the measured one (91 crystals) and the entropy at 298 K 1.2% (62), with nine in ten within about 6 and 4%, but one soft polar mode was 30% too low."}, "notes": ["The force constants are from frozen waves at 6 distinct wavevectors, on a superlattice that is at least 7 Å across.", "The LO–TO splitting is from Born charges and ε∞ found by perturbation theory with r²SCAN.", "The sums over the modes are given whether or not the crystal survives to each temperature, and leave out anharmonicity and thermal expansion.", "An instability between the calculated wavevectors could be missed, as could a weak one to a uniform strain.", "The Debye temperature is that of a Debye spectrum with the same mean frequency, and can lie far from the usual one, which rests on the sound waves.", "The dispersion's lines are in the reciprocal axes of the conventional cell, and run from Γ up to the wave that doubles the primitive cell. A point with * is interpolated, which is least sure for the lowest branches, and can make a real mode imaginary. At ζ = 0 the longitudinal modes have their shift for that direction. On a superlattice under 10 Å across, a low mode with * can be off by half or more, as one was in our test of HfVGe.", "Wavevectors q are in the reciprocal axes of the conventional cell.", "The values leave out spin–orbit coupling."], "caution": "Some of these results are doubtful; see the notes after them.", "structure": {"cell": {"a": 15.162, "b": 3.567, "c": 12.349, "beta": 131.97}, "sites": [["Pt", "4i", 0.2466, 0, 0.121], ["Pt", "4i", 0.2524, 0, 0.625], ["Se", "4i", 0.1252, 0, 0.1906], ["S", "4i", 0.1465, 0, 0.7059], ["S", "4i", 0.3602, 0, 0.5471], ["S", "4i", 0.3606, 0, 0.0514]], "relaxed_in": "r²SCAN+rVV10", "starting_structure": "a calculated one from the Alexandria database"}, "values": {"has_imaginary_modes": false, "highest_frequency_cm-1": 349, "optical_frequencies_at_gamma_cm-1": [52, 54, 79, 80, 105, 119, 122, 124, 189, 206, 210, 213, 216, 220, 224, 286, 289, 296, 298, 299, 300, 304, 306, 308, 309, 318, 320, 320, 324, 333, 343, 346, 348], "frequencies_at_zone_boundary_cm-1": {"q = (1, 0, 0)": [18, 21, 40, 51, 54, 76, 77, 97, 120, 122, 126, 190, 205, 207, 214, 216, 222, 223, 287, 289, 294, 298, 298, 299, 303, 308, 310, 310, 318, 319, 322, 325, 330, 344, 347, 347], "q = (0, 0, 1/2)": [22, 31, 38, 40, 63, 65, 85, 85, 108, 114, 162, 171, 205, 213, 214, 217, 222, 223, 285, 291, 293, 298, 300, 301, 304, 307, 309, 311, 318, 318, 323, 324, 338, 338, 346, 349], "q = (1, 0, 1/2)": [28, 38, 40, 43, 63, 63, 84, 86, 106, 114, 164, 172, 206, 210, 213, 217, 220, 225, 287, 290, 292, 296, 299, 303, 305, 308, 309, 310, 318, 321, 322, 322, 336, 338, 345, 349], "q = (1/2, 1/2, 0)": [89, 89, 98, 105, 123, 125, 140, 140, 164, 167, 189, 190, 208, 209, 209, 211, 222, 223, 279, 281, 288, 290, 294, 295, 303, 304, 310, 313, 316, 318, 319, 320, 338, 339, 347, 347], "q = (1/2, 1/2, 1/2)": [93, 93, 97, 99, 129, 129, 132, 133, 169, 172, 186, 187, 208, 209, 209, 211, 222, 223, 277, 278, 292, 293, 293, 297, 301, 302, 310, 310, 314, 319, 320, 323, 340, 340, 346, 346]}, "dispersion_cm-1": {"(ζ, 0, 0)": {"ζ = 0": [0, 0, 0, 52, 54, 79, 79, 105, 119, 121, 124, 189, 206, 210, 213, 216, 220, 224, 286, 289, 296, 298, 299, 300, 304, 306, 308, 309, 318, 320, 320, 324, 333, 343, 346, 348], "ζ = 1/2*": [13, 15, 28, 52, 54, 77, 79, 101, 119, 122, 125, 190, 205, 208, 213, 216, 221, 224, 287, 288, 295, 297, 299, 300, 303, 308, 308, 309, 318, 319, 321, 324, 332, 343, 346, 348], "ζ = 1": [18, 21, 40, 51, 54, 76, 77, 97, 120, 122, 126, 190, 205, 207, 214, 216, 222, 223, 287, 289, 294, 298, 298, 299, 303, 308, 310, 310, 318, 319, 322, 325, 330, 344, 347, 347]}, "(0, ζ, 0)": {"ζ = 0": [0, 0, 0, 52, 54, 79, 80, 105, 119, 121, 124, 189, 206, 210, 213, 216, 220, 224, 286, 290, 296, 298, 299, 300, 304, 306, 308, 318, 320, 320, 320, 324, 333, 343, 346, 348], "ζ = 1/2*": [87, 90, 101, 102, 124, 124, 139, 141, 164, 167, 189, 190, 208, 209, 210, 210, 222, 223, 279, 280, 288, 289, 293, 296, 303, 303, 311, 312, 317, 317, 318, 321, 337, 340, 347, 348], "ζ = 1": [18, 21, 40, 51, 54, 76, 77, 97, 120, 122, 126, 190, 205, 207, 214, 216, 222, 223, 287, 289, 294, 298, 298, 299, 303, 308, 310, 310, 318, 319, 322, 325, 330, 344, 347, 347]}, "(0, 0, ζ)": {"ζ = 0": [0, 0, 0, 52, 54, 79, 79, 105, 119, 121, 124, 189, 206, 210, 213, 216, 220, 224, 286, 289, 296, 298, 300, 300, 304, 306, 308, 309, 319, 320, 324, 326, 333, 343, 346, 348], "ζ = 1/4*": [14, 19, 33, 40, 60, 69, 93, 97, 99, 121, 145, 182, 205, 212, 213, 216, 221, 224, 286, 289, 295, 298, 299, 300, 304, 306, 309, 309, 318, 320, 322, 325, 334, 342, 345, 349], "ζ = 1/2": [22, 31, 38, 40, 63, 65, 85, 85, 108, 114, 162, 171, 205, 213, 214, 217, 222, 223, 285, 291, 293, 298, 300, 301, 304, 307, 309, 311, 318, 318, 323, 324, 338, 338, 346, 349]}}, "density_of_states": {"bin_width_cm-1": 20, "percent_of_modes": [0, 2, 3, 3, 6, 5, 5, 3, 4, 2, 13, 3, 0, 1, 13, 20, 11, 5]}, "mean_frequency_cm-1": 229, "mean_frequency_by_element_cm-1": {"Pt": 153, "Se": 184, "S": 295}, "debye_temperature_of_the_mean_frequency_K": 440, "widest_gap_cm-1": 52, "branch_groups": [{"branches": 12, "range_cm-1": [0, 190], "kinetic_energy_percent": {"Pt": 73, "Se": 16, "S": 11}}, {"branches": 6, "range_cm-1": [202, 225], "kinetic_energy_percent": {"Se": 66, "Pt": 29}}, {"branches": 18, "range_cm-1": [277, 349], "kinetic_energy_percent": {"S": 91}}], "zero_point_energy_meV_per_atom": 42.6, "vibrational_free_energy_meV_per_atom": {"50 K": 42, "100 K": 40, "200 K": 26, "298 K": 2, "600 K": -110, "1000 K": -319}, "vibrational_entropy_J_per_K_mol_atoms": {"50 K": 2.4, "100 K": 7.7, "200 K": 18.7, "298 K": 27.1, "600 K": 43.4, "1000 K": 56.0}, "isochoric_heat_capacity_J_per_K_mol_atoms": {"50 K": 4.4, "100 K": 11.5, "200 K": 19.6, "298 K": 22.2, "600 K": 24.2, "1000 K": 24.7}, "isochoric_specific_heat_at_298_K_J_per_g_K": 0.236, "mean_on_site_force_constant_N_per_m": {"Pt": 343, "Se": 171, "S": 172}, "rms_displacement_along_one_axis_at_298_K_Å": {"Pt": 0.072, "Se": 0.082, "S": 0.083}, "rms_displacement_along_one_axis_at_0_K_Å": {"Pt": 0.028, "Se": 0.038, "S": 0.046}, "rms_displacement_by_axis_at_298_K_Å": {"Pt": {"a": 0.083, "b": 0.06, "c": 0.063}, "Se": {"a": 0.09, "b": 0.076, "c": 0.08}, "S": {"a": 0.092, "b": 0.076, "c": 0.08}}}, "ground_state": {"method": "r²SCAN+rVV10", "program": "dft", "energy_above_hull_meV_per_atom": 17, "magnetic_order": "none"}, "notes_on_the_results": {"notes": ["The optical frequencies at Γ are without the shift of the longitudinal modes, which takes none above the highest.", "The zone's boundary is listed only where a wave doubles the cell. The softest mode there has 70% of its kinetic energy on Pt, 18% on S and 12% on Se, and moves the atoms mostly along c.", "The displacements are rough, since they rest on long waves that slide layers, chains or molecules past one another.", "The remaining notes are on the crystal's structure and ground state.", "At its size, the gap in r²SCAN+rVV10 is typically 20 to 40% too narrow, by our tests, and can be under half the real one."]}, "run_times": {"this_property": ["r²SCAN+rVV10 single point, 97 runs: from 18 s (12 atoms, 256 k-points) to 88 s (24 atoms, 128 k-points) on 16 vCPUs (AMD EPYC), summing to 60 min.", "r²SCAN DFPT permittivity and Born charges with their ground state (12 atoms, 96 k-points, further k-points of its own for the field's response): 88 s on 16 vCPUs (AMD EPYC).", "phonopy, phonon spectrum and thermal properties from given force constants (12 atoms): 4 s on 4 vCPUs (AMD EPYC).", "phonopy, phonon density of states from given force constants (12 atoms): 3 s on 4 vCPUs (AMD EPYC).", "phonopy, phonon dispersion from given force constants (12 atoms): 1 s on 4 vCPUs (AMD EPYC).", "Together these used 16 vCPU-hours."]}}